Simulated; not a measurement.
{"formula": "Nb4CrSi3", "space_group": "I4/mcm", "property": "phonon spectrum", "method": {"name": "harmonic phonons by finite displacements in r²SCAN", "program": "The DFT code for the forces and phonopy 4.13 for the interpolation, with our own scripts for the force constants and sums", "known_error": "In our tests on crystals that r²SCAN makes magnetic metals, the highest optical frequency at Γ, without any longitudinal shift, was typically 4% from the measured one and at worst 19% (12 crystals), but it gave a stable ferromagnet (hcp Co) a large imaginary mode in two programs."}, "notes": ["The force constants are from frozen waves at 9 distinct wavevectors, on a superlattice that is at least 19 Å across.", "The k-mesh stands for a supercell 40 Å across, and not the 48 or more that we aim at in a metal, to keep within our limits on one calculation's memory and time.", "The electrons are smeared by 0.15 eV, which weakens any anomaly that comes from the Fermi surface.", "The sums over the modes are given whether or not the crystal survives to each temperature, and leave out anharmonicity, thermal expansion, the electrons' part and the spins' part.", "The k-points can move a metal's low modes far: in our tests a denser mesh raised one by half in one metal, and made a large imaginary one real in another.", "An instability that the Fermi surface causes between the calculated wavevectors could be missed, as could a weak one to a uniform strain.", "The Debye temperature is that of a Debye spectrum with the same mean frequency, and can lie far from the usual one, which rests on the sound waves.", "The dispersion's lines are in the reciprocal axes of the conventional cell, and run from Γ up to the wave that doubles the primitive cell. A point with * is interpolated, which is least sure for the lowest branches, and can make a real mode imaginary.", "Wavevectors q are in the reciprocal axes of the conventional cell. After ≡ comes the shortest equivalent one.", "The remaining notes are on the crystal's structure and ground state.", "r²SCAN puts the magnetic metals Cr, Fe and Co too low in energy beside many of their compounds, so one that has been made can seem unstable, most of all where that element is among its competing phases.", "r²SCAN can give a metal moments that are too large, or that the real one lacks, and can choose the wrong order."], "values": {"has_imaginary_modes": false, "highest_frequency_cm-1": 470, "optical_frequencies_at_gamma_cm-1": [126, 126, 132, 156, 156, 168, 170, 170, 173, 177, 180, 185, 185, 186, 188, 194, 204, 207, 207, 208, 218, 223, 223, 224, 224, 226, 229, 268, 272, 295, 295, 300, 342, 360, 360, 362, 364, 369, 374, 374, 388, 388, 418, 418, 470], "frequencies_at_zone_boundary_cm-1": {"q = (1/2, 1/2, 0)": [73, 84, 94, 106, 146, 147, 148, 151, 152, 164, 167, 172, 174, 181, 182, 183, 183, 184, 194, 201, 202, 202, 204, 210, 217, 228, 228, 231, 232, 233, 265, 279, 288, 295, 302, 349, 359, 360, 360, 363, 370, 373, 377, 387, 388, 418, 419, 464], "q = (0, 0, 1) ≡ (1, 0, 0)": [90, 116, 128, 130, 130, 132, 138, 138, 153, 153, 179, 180, 180, 183, 183, 189, 191, 191, 192, 198, 201, 201, 211, 211, 216, 216, 220, 222, 239, 243, 279, 281, 286, 286, 302, 347, 354, 354, 355, 368, 373, 380, 380, 387, 387, 419, 419, 461], "q = (1/2, 0, 1/2)": [125, 125, 135, 135, 152, 152, 164, 164, 174, 174, 180, 180, 183, 183, 186, 186, 190, 190, 194, 194, 203, 203, 205, 205, 210, 210, 224, 224, 230, 230, 272, 272, 285, 285, 354, 354, 361, 361, 367, 367, 376, 376, 399, 399, 402, 402, 402, 402]}, "dispersion_cm-1": {"(ζ, 0, 0)": {"ζ = 0": [0, 0, 0, 126, 126, 132, 156, 156, 168, 170, 170, 173, 177, 180, 185, 185, 186, 188, 194, 204, 207, 207, 208, 218, 223, 223, 224, 224, 226, 229, 268, 272, 295, 295, 300, 342, 360, 360, 362, 364, 369, 374, 374, 388, 388, 418, 418, 470], "ζ = 1/2": [59, 74, 112, 115, 128, 137, 142, 157, 158, 158, 171, 171, 171, 179, 186, 187, 193, 195, 196, 200, 201, 204, 213, 219, 219, 223, 227, 227, 232, 235, 273, 273, 292, 293, 301, 347, 351, 361, 363, 366, 370, 375, 377, 387, 387, 418, 418, 465], "ζ = 1": [90, 116, 128, 130, 130, 132, 138, 138, 153, 153, 179, 180, 180, 183, 183, 189, 191, 191, 192, 198, 201, 201, 211, 211, 216, 216, 220, 222, 239, 243, 279, 281, 286, 286, 302, 347, 354, 354, 355, 368, 373, 380, 380, 387, 387, 419, 419, 461]}, "(ζ, ζ, 0)": {"ζ = 0": [0, 0, 0, 126, 126, 132, 156, 156, 168, 170, 170, 173, 177, 180, 185, 185, 186, 188, 194, 204, 207, 207, 208, 218, 223, 223, 224, 224, 226, 229, 268, 272, 295, 295, 300, 342, 360, 360, 362, 364, 369, 374, 374, 388, 388, 418, 418, 470], "ζ = 1/4*": [42, 49, 85, 115, 129, 132, 156, 157, 161, 164, 165, 168, 177, 182, 183, 185, 190, 194, 195, 202, 204, 204, 208, 215, 220, 226, 226, 228, 230, 231, 268, 274, 292, 295, 301, 349, 352, 360, 362, 368, 368, 373, 376, 387, 388, 418, 419, 467], "ζ = 1/2": [73, 84, 94, 106, 146, 147, 148, 151, 152, 164, 167, 172, 174, 181, 182, 183, 183, 184, 194, 201, 202, 202, 204, 210, 217, 228, 228, 231, 232, 233, 265, 279, 288, 295, 302, 349, 359, 360, 360, 363, 370, 373, 377, 387, 388, 418, 419, 464]}, "(0, 0, ζ)": {"ζ = 0": [0, 0, 0, 126, 126, 132, 156, 156, 168, 170, 170, 173, 177, 180, 185, 185, 186, 188, 194, 204, 207, 207, 208, 218, 223, 223, 224, 224, 226, 229, 268, 272, 295, 295, 300, 342, 360, 360, 362, 364, 369, 374, 374, 388, 388, 418, 418, 470], "ζ = 1/2": [112, 112, 139, 147, 153, 153, 154, 171, 171, 176, 178, 178, 180, 180, 183, 183, 193, 195, 195, 204, 204, 206, 207, 207, 213, 215, 215, 217, 231, 231, 272, 273, 285, 285, 352, 353, 357, 357, 368, 369, 377, 377, 396, 402, 402, 402, 403, 403], "ζ = 1": [90, 116, 128, 130, 130, 132, 138, 138, 153, 153, 179, 180, 180, 183, 183, 189, 191, 191, 192, 198, 201, 201, 211, 211, 216, 216, 220, 222, 239, 243, 279, 281, 286, 286, 302, 347, 354, 354, 355, 368, 373, 380, 380, 387, 387, 419, 419, 461]}}, "density_of_states": {"bin_width_cm-1": 25, "percent_of_modes": [0, 0, 1, 1, 3, 7, 11, 18, 15, 6, 3, 5, 1, 1, 13, 7, 5, 1, 1]}, "mean_frequency_cm-1": 246, "mean_frequency_by_element_cm-1": {"Nb": 190, "Cr": 219, "Si": 331}, "debye_temperature_of_the_mean_frequency_K": 472, "widest_gap_cm-1": 20, "branch_groups": [{"branches": 30, "range_cm-1": [0, 245], "kinetic_energy_percent": {"Nb": 75, "Cr": 15}}, {"branches": 18, "range_cm-1": [265, 470], "kinetic_energy_percent": {"Si": 84}}], "zero_point_energy_meV_per_atom": 45.8, "vibrational_free_energy_meV_per_atom": {"50 K": 46, "100 K": 44, "200 K": 33, "298 K": 12, "600 K": -91, "1000 K": -287}, "vibrational_entropy_J_per_K_mol_atoms": {"50 K": 0.9, "100 K": 5.4, "200 K": 15.9, "298 K": 24.2, "600 K": 40.4, "1000 K": 52.9}, "isochoric_heat_capacity_J_per_K_mol_atoms": {"50 K": 2.9, "100 K": 10.8, "200 K": 19.1, "298 K": 21.9, "600 K": 24.1, "1000 K": 24.6}, "isochoric_specific_heat_at_298_K_J_per_g_K": 0.346, "mean_on_site_force_constant_N_per_m": {"Nb": 216, "Cr": 158, "Si": 192}, "rms_displacement_along_one_axis_at_298_K_Å": {"Nb": 0.056, "Cr": 0.064, "Si": 0.064}, "rms_displacement_along_one_axis_at_0_K_Å": {"Nb": 0.032, "Cr": 0.04, "Si": 0.045}, "rms_displacement_by_axis_at_298_K_Å": {"Nb": {"c": 0.059, "perpendicular to c": 0.054}, "Cr": {"c": 0.061, "perpendicular to c": 0.065}, "Si": {"c": 0.07, "perpendicular to c": 0.061}}}, "structure": {"cell": {"a": 9.96, "c": 4.938}, "sites": [["Nb", "16k", 0.0808, 0.2186, 0], ["Cr", "4b", 0, 0.5, 0.25], ["Si", "4a", 0, 0, 0.25], ["Si", "8h", 0.1566, 0.6566, 0]], "relaxed_in": "r²SCAN", "starting_structure": "a calculated one from the Materials Project"}, "ground_state": {"method": "r²SCAN", "program": "dft", "energy_above_hull_meV_per_atom": 2, "magnetic_order": "antiferromagnetic"}, "notes_on_the_results": {"notes": ["The zone's boundary is listed only where a wave doubles the cell. The softest mode there has 87% of its kinetic energy on Nb and 12% on Si, and moves the atoms mostly along c.", "The forces are those of its calculated antiferromagnetic order at 0 K."]}, "run_times": {"this_property": ["r²SCAN single point, 76 runs (spin-polarised): from 22 s (32 atoms, 128 k-points) to 13 min (128 atoms, 32 k-points) on 16 vCPUs (AMD EPYC), summing to 7.8 h.", "phonopy, phonon spectrum and thermal properties from given force constants (16 atoms): 3 s on 4 vCPUs (Intel Xeon).", "phonopy, phonon density of states from given force constants (16 atoms): 3 s on 4 vCPUs (Intel Xeon).", "phonopy, phonon dispersion from given force constants (16 atoms): 3 s on 4 vCPUs (Intel Xeon).", "Together these used 124 vCPU-hours."]}}